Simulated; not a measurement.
{"formula": "Cs3BiSe3", "space_group": "P2_13", "property": "Bader charges", "method": {"name": "r²SCAN+rVV10, with Bader's analysis of the density", "program": "our DFT code", "known_error": "In our tests on over 100 crystals, our DFT code's and VASP's mean charges of an element differed by 0.01 e in the median, and by about 0.3 e at most, in perchlorates, where our DFT code's match a calculation with all the electrons."}, "notes": ["A Bader charge is not an oxidation state: in a salt it's usually smaller, and in an alloy it also counts how the atoms share the space.", "Our own script averages the atoms' charges, and gives any maximum of the density on a bond between two like atoms of a non-metal or metalloid to those atoms.", "The values leave out spin–orbit coupling.", "The remaining notes are on the crystal's structure and ground state.", "Without spin–orbit coupling, the gap in r²SCAN+rVV10 of a compound of Pb, Bi or Po can be far wider than the real one, as it is in PbTe and Bi₂Te₃.", "With spin–orbit coupling a gap in r²SCAN+rVV10 is usually too narrow, so it needn't be nearer the real one than the gap without."], "caution": "The crystal's structure or ground state is in some doubt; see the notes after the results.", "values": {"mean_charges_e": {"Cs": 0.78, "Bi": 0.83, "Se": -1.05}, "mean_basin_volumes_Å3": {"Cs": 39.8, "Bi": 37.5, "Se": 44.8}}, "structure": {"cell": {"a": 10.538}, "sites": [["Cs", "4a", 0.0674, 0.0674, 0.0674], ["Cs", "4a", 0.3126, 0.3126, 0.3126], ["Cs", "4a", 0.8239, 0.8239, 0.8239], ["Bi", "4a", 0.5322, 0.5322, 0.5322], ["Se", "12b", 0.0028, 0.2077, 0.3915]], "relaxed_in": "r²SCAN+rVV10", "starting_structure": "a calculated one from the Materials Project"}, "ground_state": {"method": "r²SCAN+rVV10", "program": "our DFT code", "energy_above_hull_meV_per_atom": 0, "magnetic_order": "none"}, "notes_on_the_results": {"notes": ["The remaining notes are on the crystal's structure and ground state.", "The ground state's band edges weren't searched for again with spin–orbit coupling, so its gap with that may be too wide."]}, "run_times": {"this_property": ["Our DFT code, r²SCAN+rVV10 single point with Bader charges (28 atoms, 32 k-points): 28 s on 16 vCPUs (AMD EPYC)."]}}